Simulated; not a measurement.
{"formula": "NaNbO3", "space_group": "P4/mbm", "property": "effective masses", "method": {"name": "r²SCAN without spin–orbit coupling or phonons, as the bare bands' conductivity masses, averaged over each edge's carriers at 300 K", "program": "The DFT code and BoltzTraP2 26.3.1", "known_error": "In our tests against HSE06 with spin–orbit coupling, r²SCAN's mean masses were 8% off for the electrons of 12 semiconductors and 13% off for the holes of nine, which were mostly too light."}, "notes": ["A carrier's mass is the harmonic mean over directions.", "The distance to the next band is the least at one k-point, among the states within 0.1 eV of the edge.", "The remaining notes are on the crystal's structure and ground state.", "A real form can lie above another if it is made at high pressure or temperature. DFT can also misrank two forms, as r²SCAN puts rutile above anatase, and hcp Co above bcc.", "The gap in r²SCAN is typically 20 to 30% too narrow, by our tests."], "structure": {"cell": {"a": 5.478, "c": 3.961}, "sites": [["Na", "2c", 0, 0.5, 0.5], ["Nb", "2a", 0, 0, 0], ["O", "2b", 0, 0, 0.5], ["O", "4g", 0.1966, 0.6966, 0]], "relaxed_in": "r²SCAN", "starting_structure": "a measured one from the Crystallography Open Database"}, "values": {"electron_mass_mₑ": 0.47, "electron_masses_by_direction_mₑ": {"in the ab plane": 0.65, "along c": 0.3}, "electron_density_of_states_mass_mₑ": 1.6, "effective_density_of_conduction_states_at_300_K_per_cm3": 5.2e+19, "conduction_bottom_at": "Γ", "distance_to_the_next_conduction_band_eV": 0.0, "hole_mass_mₑ": 1.8, "hole_masses_by_direction_mₑ": {"in the ab plane": 2.7, "along c": 1.1}, "hole_density_of_states_mass_mₑ": 4.8, "effective_density_of_valence_states_at_300_K_per_cm3": 2.6e+20, "valence_top_at": "Z", "distance_to_the_next_valence_band_eV": 0.0}, "ground_state": {"method": "r²SCAN", "program": "dft", "energy_above_hull_meV_per_atom": 15, "magnetic_order": "none"}, "notes_on_the_results": {"notes": ["Two bands meet at the conduction bottom, to within 5 meV.", "Two bands meet at the valence top, to within 5 meV.", "The remaining notes are on the crystal's structure and ground state.", "The crystal lies 15 meV per atom above another structure of this formula, a measured one (COD 9013407) in space group R3c."]}, "run_times": {"this_property": ["r²SCAN single point with band energies (10 atoms, 72 k-points, bands at 58 k-points): 8 s on 4 vCPUs (AMD EPYC).", "r²SCAN single point with band energies, 5 runs (10 atoms, 72 k-points): from 5 s (bands at 251 k-points) to 9 s (bands at 320 k-points) on 16 vCPUs (AMD EPYC), summing to 33 s.", "BoltzTraP2, band interpolation and Boltzmann transport (10 atoms, 6 bands, 772 irreducible k-points): 28 s on 4 vCPUs (AMD EPYC).", "Together these used 11 vCPU-minutes."]}}